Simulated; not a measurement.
{"title": "Selective deposition: a molecule's loss from a full layer of Hthd [2,2,6,6-tetramethyl-3,5-heptanedione (enol)] on amorphous Si₃N₄ with 4.3 NH₂ and 4.3 NH per nm², by H₂O [water]", "notation": "A star marks what is bound to the surface. Where an atom or a bond is called the face's, it may be the layer's.", "scope": "Only a few sorts of loss were searched, and “the by-product” is whatever leaves the layer. No other isomer of what leaves was searched.", "series": [{"series": "Selective deposition: a molecule's loss from a layer of Hthd [2,2,6,6-tetramethyl-3,5-heptanedione (enol)] on each surface, by H₂O [water]", "what_changes": "the surface"}, {"series": "Selective deposition: a molecule's loss from a layer of each inhibitor on amorphous Si₃N₄ with 4.3 NH₂ and 4.3 NH per nm², by H₂O [water]", "what_changes": "the inhibitor"}, {"series": "Selective deposition: a molecule's loss from a layer of Hthd [2,2,6,6-tetramethyl-3,5-heptanedione (enol)] on amorphous Si₃N₄ with 4.3 NH₂ and 4.3 NH per nm², by each co-reactant", "what_changes": "the co-reactant"}], "method": {"slab": "The slab was cut from a glass that learned NEP potentials quenched from the melt, and that r²SCAN+rVV10 relaxed to zero stress. Its lower part is held, and the cut bonds there are capped with H. The learned PET-MAD-S 1.6 annealed both the glass and the slab's top, and r²SCAN+rVV10 then chose among several forms. It carries a layer of C₁₁H₁₉O₂ from Hthd, held by O–Si bonds, in place of some of the face's NH₂ (Hthd + NH₂* → C₁₁H₁₉O₂* + NH₃), with 2 in the cell, or 1.7 per nm². Learned potentials proposed that packing, and it's full by our own criterion. For each sort of loss up to three molecules were tried, from the half that the potential finds better held (or the nearest pairs, for a disulfide), and the easiest is given. A weaker one may go sooner, and the last ones later. For this record DFT relaxed all but the 39 held atoms of the slab's 163 (Si₃₁C₂₂H₆₂N₄₄O₄), in a periodic cell of 10.73 by 10.87 Å at 87° (1.16 nm²) that is 30 Å high.", "dft": "Plane-wave PAW DFT in our DFT code, with a cutoff of 540 eV (around which the plane waves fade out), the Γ point alone, Gaussian smearing of 0.01 eV and a dipole correction. Each gas is one molecule in a box, at the same cutoff. Structures were converged on r²SCAN+rVV10's own forces, to 0.03 eV/Å unless a doubt says otherwise, by our optimiser, in which a learned potential only chooses the next point. Each energy is then a single point with a search for lower electronic states, magnetic ones included. The values in HSE06-D3(BJ), optB88-vdW, rev-vdW-DF2 and ωB97M-V are such single points on r²SCAN+rVV10's structures, and not those methods' own minima or saddles. VASP 6.6.1 repeated r²SCAN+rVV10's single points, with its own PAW datasets and a cutoff of 600 eV.", "search_for_poses": "The bound state is the lowest unreacted one that the searches for reactions met, so only places near the reacting sites were tried.", "search_for_reactions": "The sorts of reaction were chosen by rule, from the molecule's groups and the face's sites. Each was searched with the potential PET-MAD (PET-MAD-S 1.6, learned from r²SCAN without spin), with D3(BJ) added, from many docked starts at a few sites of each kind, by climbing from half-made bonds and by driving them. DFT followed the likeliest paths of the likeliest sorts, going by their tops and by how firmly their products are held. A product is its own path's, where one was joined, and a lower one may lie at another site. A saddle has a negative curvature in DFT, and was followed down on both sides. No barrier was searched for between the gas, the bound state and a path's own start. A lower path, or another reaction altogether, may exist.", "warnings": "The optimiser's points go through the program's interface for dynamics, which can warn of a trajectory's energy whenever the search jumps to an unrelated structure. A real change of electronic state at a given structure shows against its single point, and is then listed as a doubt.", "states": "All of these are r²SCAN+rVV10's, unless a key names another method. An atom's number is its place in the cell, and a bonded neighbour is any atom within about 1.3 times the sum of the covalent radii, which at a saddle can be a mere contact. An imaginary wavenumber is from DFT's curvature along a direction that the optimiser's model gave, so its size is a lower limit. A slab's gap and edges are those of the whole thin slab at its k-points, surface states and underside included, so they aren't the material's own. Where a molecule has no bound empty level, its LUMO is a state of its box. The dipole is the whole cell's, and is positive where its positive end is on top. Lists of vibrations hold the other atoms still, and so can give a smaller imaginary one. Positions are those of the molecule and the atoms that hold it, with the vacuum along +z."}, "known_errors": ["This method's transition states missed our check against measurements: r²SCAN+rVV10 put 18 of 19, mostly of small molecules on silicon and metals, lower against the gas than experiments do, and was off by 0.38 eV on average (76% of their mean size, or 3.7 decades in a rate at 250 °C), and rev-vdW-DF2 by 0.30 eV (59%). A second check judged r²SCAN+rVV10's mean errors by pass marks that we fixed beforehand. Its measurements are mostly of small molecules, and its desorptions mostly of weakly bound ones, near 200 K. The 55 free-energy barriers to desorption from metals were 22% off, mostly too high, which passes, but is no better than guessing one value for all (rev-vdW-DF2 was 30% off, mostly too low, and misses). Without Au and Ag r²SCAN+rVV10's error is 32%, which would miss. The 31 on bare oxides and graphite were 18% off, which passes (rev-vdW-DF2 was 29% off, and misses). The 20 prefactors of desorption were 1.5 decades off, mostly too high, which only just passes, but is no better than guessing one value for all. The 16 free-energy barriers to a first reaction on metals were 26% off, mostly too low, which misses (rev-vdW-DF2 was 26% off, mostly too low, and misses). The 14 free-energy barriers to a layer's decomposition on metals were 51% off, mostly too high, which misses, and is no better than guessing one value for all (rev-vdW-DF2 was 50% off, and misses). The worst was four times too high, in a perfect layer that left its fragments no free site, and 3 more layers gave no value. The 10 chances that a precursor reacts at a collision were 4.2 decades off, too high in 8, which misses, and is no better than guessing one value for all (rev-vdW-DF2 was 4.0 decades off, too high in 8, and misses). About half of those references are our estimates from the dose that saturates a face, whereas the calculation is for its best site. The 12 chances that H₂ or CH₄ reacts at a collision with a metal were 1.6 decades off, too high in 12, which passes (rev-vdW-DF2 was 1.0 decades off, too high in 10, and passes). The 43 full layers' densities were 27% off, which misses. On metals the outcome was right for 42 of 43 molecules that react on heating, and 18 of 27 that leave whole, which misses. Another 5 of its slowest cases hadn't ended. No rate was checked for a precursor of Mo, Ru or Hf, on a native oxide, or for any precursor on a layer.", "Outside the rates, energies are electronic ones, extrapolated to no smearing, with no zero-point, thermal or entropy terms and no spin–orbit coupling. They hold for this slab and coverage, and the slab's size wasn't varied for this case.", "The layer is one small, perfect patch, and its neighbours' rearranging adds noise to every energy. A molecule beside a gap, a step or an earlier loss may go much sooner. One that has made further bonds to the face or to its neighbours, which this layer leaves out, may go much later.", "These are calculated steps on ideal slabs, and no forecast of whether or where a film grows, even where the methods agree. A rule that we built on such steps called 22 of 50 published cases of selective deposition rightly (44%), where always saying “no selectivity” gets 25.", "The Si₃N₄ slab isn't in its lowest form. The values here count from the slab as it was prepared, unless they say otherwise."], "doubts": ["This is one patch of 1.2 nm² of one glass, whose sites differ from each other and from other patches'. Its top has tetrahedra that share an edge, which may be unusually reactive."], "binding": {"value": {"quantity": "adsorption energy, which is negative where it binds. With its sign turned it's the barrier to desorption, if none lies in the way of adsorption", "eV": {"r²SCAN+rVV10": -0.39, "HSE06-D3(BJ)": -0.28, "optB88-vdW": -0.35, "rev-vdW-DF2": -0.31, "ωB97M-V": -0.29, "r²SCAN+rVV10 in VASP": -0.4}, "agreement": "The slab's 5 methods with dispersion agree on the sign, and span 0.11 eV, or 28% of r²SCAN+rVV10's value."}, "held_by": "2 hydrogen bonds between its H and the face's O and 1 hydrogen bond between its O and the face's H", "shortest_distances_Å": {"its H to the face's O": 1.73, "its O to the face's H": 1.95}, "states": {"the surface alone": {"bonded_neighbours_Å": {"H87": "N68 1.02", "O105": "C104 1.23"}, "bader_charges_e": {"H87": 0.47, "O105": -1.21}, "gap_eV": {"r²SCAN+rVV10": 2.47, "HSE06-D3(BJ)": 3.52}, "band_edges_from_the_vacuum_eV": {"r²SCAN+rVV10": {"highest_filled": -4.32, "lowest_empty": -1.85}, "HSE06-D3(BJ)": {"highest_filled": -4.92, "lowest_empty": -1.4}}, "dipole_e_Å": 0.6}, "the free molecule": {"bonded_neighbours_Å": {"O164": "H165 0.96, H166 0.96", "H165": "O164 0.96"}, "bader_charges_e": {"O164": -1.13, "H165": 0.57}, "homo_lumo_gap_eV": {"r²SCAN+rVV10": 7.22, "HSE06-D3(BJ)": 7.97}}, "the bound molecule": {"bonded_neighbours_Å": {"H87": "N68 1.02", "O105": "C104 1.24", "O164": "H166 0.97, H165 0.98", "H165": "O164 0.98"}, "bader_charges_e": {"H87": 0.46, "O105": -1.22, "O164": -1.22, "H165": 0.61, "sum over the atoms from the gas": -0.01}, "gap_eV": {"r²SCAN+rVV10": 2.37, "HSE06-D3(BJ)": 3.4}, "dipole_e_Å": 0.58}}, "vibrations": {"method": "r²SCAN+rVV10, harmonic, with imaginary wavenumbers written as negative", "moving_atoms": "H3O3", "zero_point_energy_less_the_reactants_eV": 0.1, "wavenumbers_per_cm": [3710, 3484, 3288, 1638, 1130, 1086, 1068, 844, 591, 512, 452, 425, 407, 277, 230, 192, 153, 108]}, "positions_Å": "N68 -3.39 0.33 12.88; H87 -3.37 -0.15 13.77; C104 -1.26 1.14 16.87; O105 -1.81 1.08 15.76; O164 -3.21 -1.20 15.41; H165 -2.68 -0.40 15.57; H166 -2.59 -1.84 15.03"}, "reactions": [{"sort": "the group's replacement by the co-reactant", "equation": "C₁₁H₁₉O₂* + H₂O → Hthd + OH*", "outcome": "DFT joined no sound path from the reactants to the product. A further search near the proposed top found a saddle.", "doubts": ["Some of these results are doubtful; see the notes after them."], "values": [{"quantity": "barrier, from the bound molecule to the highest saddle", "eV": {"r²SCAN+rVV10": 0.93, "HSE06-D3(BJ)": 0.93, "optB88-vdW": 0.94, "rev-vdW-DF2": 0.84, "ωB97M-V": 1.14, "r²SCAN+rVV10 in VASP": 0.94}, "agreement": "The slab's 5 methods with dispersion span 0.30 eV, or 32% of r²SCAN+rVV10's value."}, {"quantity": "energy of the highest saddle, from the reactants apart", "eV": {"r²SCAN+rVV10": 0.54, "HSE06-D3(BJ)": 0.66, "optB88-vdW": 0.59, "rev-vdW-DF2": 0.53, "ωB97M-V": 0.85, "r²SCAN+rVV10 in VASP": 0.54}, "agreement": "The slab's 5 methods with dispersion agree on the sign, and span 0.32 eV, or 59% of r²SCAN+rVV10's value."}, {"quantity": "reaction energy with the by-product in the gas, from the reactants apart", "eV": {"r²SCAN+rVV10": 0.04, "HSE06-D3(BJ)": 0.18, "optB88-vdW": 0.46, "rev-vdW-DF2": 0.02, "ωB97M-V": 0.35, "r²SCAN+rVV10 in VASP": 0.06}, "agreement": "The slab's 5 methods with dispersion agree on the sign, and span 0.44 eV, about a value near zero."}], "states": [{"state": "the saddle", "lengths_Å": {"H165–O105": 1.33, "O164–Si71": 1.75, "O164–H165": 1.09, "O108–Si71": 2.38}, "imaginary_wavenumber_per_cm": 148, "bonded_neighbours_Å": {"Si71": "O164 1.75, N70 1.78, N66 1.78, N58 1.83", "O105": "C104 1.28", "O108": "C107 1.26", "O164": "H166 1.05, H165 1.09, Si71 1.75", "H165": "O164 1.09"}, "bader_charges_e": {"Si71": 3.17, "O105": -1.24, "O108": -1.27, "O164": -1.44, "H165": 0.66}, "gap_eV": {"r²SCAN+rVV10": 2.54, "HSE06-D3(BJ)": 3.59}, "dipole_e_Å": 0.47}, {"state": "the surface after the step", "is": "a minimum", "lengths_Å": {"H165–N91": 1.01, "O164–Si71": 1.65, "O164–H165": 2.73}, "bonded_neighbours_Å": {"Si71": "O164 1.65, N66 1.74, N70 1.77, N58 1.80", "N91": "H165 1.01, H93 1.02, Si61 1.74", "O164": "H166 0.96, Si71 1.65", "H165": "N91 1.01"}, "bader_charges_e": {"Si71": 3.21, "N91": -1.56, "O164": -1.44, "H165": 0.37}, "gap_eV": {"r²SCAN+rVV10": 2.53, "HSE06-D3(BJ)": 3.59}, "band_edges_from_the_vacuum_eV": {"r²SCAN+rVV10": {"highest_filled": -4.44, "lowest_empty": -1.91}, "HSE06-D3(BJ)": {"highest_filled": -5.06, "lowest_empty": -1.48}}, "dipole_e_Å": 0.52}], "vibrations_at_its_top": {"method": "r²SCAN+rVV10, harmonic, with imaginary wavenumbers written as negative", "moving_atoms": "C11H24NO3Si", "zero_point_energy_less_the_reactants_eV": 0.03, "wavenumbers_per_cm": [3567, 3400, 3365, 3229, 3110, 3107, 3105, 3103, 3094, 3091, 3090, 3089, 3086, 3081, 3076, 3073, 3018, 3015, 3013, 3010, 3007, 2998, 2149, 1751, 1641, 1561, 1527, 1515, 1512, 1497, 1495, 1490, 1489, 1481, 1480, 1480, 1475, 1466, 1464, 1410, 1408, 1395, 1376, 1374, 1373, 1369, 1310, 1273, 1264, 1247, 1244, 1214, 1211, 1207, 1194, 1192, 1179, 1133, 1051, 1044, 1040, 1039, 1033, 975, 957, 957, 954, 950, 944, 938, 934, 875, 843, 830, 805, 792, 768, 743, 739, 733, 699, 614, 600, 579, 563, 531, 480, 472, 439, 426, 410, 393, 386, 361, 357, 355, 339, 332, 325, 316, 310, 302, 293, 281, 262, 251, 245, 237, 231, 158, 153, 117, 101, 87, 74, 64, 57, 47, 34, -140]}, "positions_Å": {"the saddle": "N58 -0.30 1.40 12.22; N66 2.13 2.66 12.67; N70 2.38 -0.02 13.29; Si71 1.17 1.29 13.31; N91 -1.66 3.28 13.89; H92 -1.98 2.55 14.52; C100 -3.05 0.57 18.25; C101 -2.33 1.90 18.07; C102 -1.89 2.42 19.44; C103 -3.30 2.91 17.43; C104 -1.18 1.74 17.07; O105 -1.53 1.27 15.94; C106 0.13 2.10 17.41; C107 1.21 2.34 16.53; O108 1.08 2.59 15.30; C109 2.65 2.31 17.07; C110 3.50 3.33 16.31; C111 3.18 0.90 16.78; C112 2.76 2.59 18.57; H113 -3.32 0.13 17.29; H114 -3.97 0.72 18.83; H115 -2.43 -0.15 18.79; H116 -2.77 2.55 20.08; H117 -1.40 3.39 19.37; H118 -1.22 1.72 19.94; H119 -2.81 3.85 17.19; H120 -4.12 3.11 18.12; H121 -3.71 2.50 16.50; H122 0.34 2.23 18.46; H123 3.16 4.35 16.50; H124 4.54 3.26 16.63; H125 3.43 3.17 15.23; H126 4.23 0.83 17.10; H127 2.60 0.14 17.31; H128 3.13 0.66 15.71; H129 3.81 2.61 18.86; H130 2.27 1.81 19.16; H131 2.32 3.56 18.83; O164 0.31 0.47 14.59; H165 -0.52 0.89 15.16; H166 0.21 -0.57 14.40", "the surface after the step": "N58 -0.25 1.36 12.25; N66 2.21 2.71 12.59; N70 2.35 -0.01 13.32; Si71 1.26 1.39 13.22; N91 -1.61 3.22 13.91; O164 0.78 1.66 14.78; H165 -1.82 2.43 14.52; H166 1.24 1.07 15.38"}, "notes_on_the_results": {"doubts": ["In the adsorbed complex the molecule comes within 2.5 Å of its periodic image, so the values are those of a crowded layer."]}}], "rates": {"about": "Rates are by transition-state theory, from each named method's energies on r²SCAN+rVV10's structures, with a value for each temperature. The spread is the range of the methods' logarithms. rev-vdW-DF2 and optB88-vdW are close kin, so their agreement shows little. Gases are ideal, with their translation, rigid rotation, symmetry number and spin. Calculated vibrations are r²SCAN+rVV10's harmonic ones, of the whole molecule and of the surface's light atoms that it engages. A small imaginary one counts as real, and any under 50 cm⁻¹ is raised to that. Every site is taken to cover 0.2 nm², to match the calculated one, to ignore its neighbours and to trap each molecule that strikes it while it's empty. Desorption follows from that by detailed balance. “At once” marks a constant over kT/h, about 10¹³ s⁻¹, where this theory fails and no spread is given. A reaction's rate is how fast an unreacted site is converted for good, if that were its only reaction. A layer's group that leaves as a molecule counts as lost only once it's in the gas. The rate includes the wait for a molecule, so it can't exceed the collisions, and methods that all reach that limit may still differ on the barrier. Tunnelling, other conformers and a weakly bound molecule's free gliding are left out, so the spread isn't the whole error. These are single steps on an ideal face, and not rates of growth.", "celsius": [150, 250, 350, 450], "gas_pressure_Pa": 10, "log10_collisions_with_a_site_per_second": [4.8, 4.7, 4.7, 4.7], "the_whole_molecule": {"vibrations": "calculated", "entropy_of_adsorption_J_per_mol_K_at_250_C_and_1_bar": -144, "desorption": {"log10_rate_constant_per_second": {"r²SCAN+rVV10": [12.7, "at once", "at once", "at once"], "rev-vdW-DF2": ["at once", "at once", "at once", "at once"], "optB88-vdW": ["at once", "at once", "at once", "at once"], "HSE06-D3(BJ)": ["at once", "at once", "at once", "at once"], "ωB97M-V": ["at once", "at once", "at once", "at once"]}}, "log10_share_of_sites_taken_if_it_did_not_react": {"r²SCAN+rVV10": [-7.9, -8.6, -9.0, -9.4], "rev-vdW-DF2": [-8.8, -9.3, -9.7, -9.9], "optB88-vdW": [-8.4, -9.0, -9.4, -9.7], "HSE06-D3(BJ)": [-9.3, -9.7, -10.0, -10.2], "ωB97M-V": [-9.1, -9.5, -9.8, -10.1], "spread": [1.4, 1.1, 1.0, 0.8]}}, "reactions": [{"equation": "C₁₁H₁₉O₂* + H₂O → Hthd + OH*", "vibrations": "calculated", "over_its_transition_state_from_the_bound_molecule": {"log10_prefactor_per_second_at_250_C": 10.8, "arrhenius_activation_energy_eV_at_250_C": {"r²SCAN+rVV10": 0.8, "rev-vdW-DF2": 0.7, "optB88-vdW": 0.81, "HSE06-D3(BJ)": 0.8, "ωB97M-V": 1.01}, "log10_rate_constant_per_second": {"r²SCAN+rVV10": [1.3, 3.1, 4.4, 5.3], "rev-vdW-DF2": [2.4, 4.0, 5.1, 5.9], "optB88-vdW": [1.1, 3.0, 4.2, 5.1], "HSE06-D3(BJ)": [1.3, 3.1, 4.3, 5.2], "ωB97M-V": [-1.2, 1.1, 2.7, 3.8], "spread": [3.6, 2.9, 2.4, 2.1]}}, "log10_chance_that_a_colliding_molecule_reacts_before_it_leaves": {"r²SCAN+rVV10": [-11.3, -10.2, -9.4, -8.8], "rev-vdW-DF2": [-11.2, -10.1, -9.3, -8.7], "optB88-vdW": [-12.0, -10.7, -9.8, -9.2], "HSE06-D3(BJ)": [-12.8, -11.3, -10.3, -9.6], "ωB97M-V": [-15.0, -13.2, -11.9, -10.9], "spread": [3.8, 3.1, 2.6, 2.2]}, "log10_rate_per_site_per_second": {"r²SCAN+rVV10": [-6.5, -5.4, -4.7, -4.1], "rev-vdW-DF2": [-6.4, -5.3, -4.6, -4.0], "optB88-vdW": [-7.2, -6.0, -5.1, -4.5], "HSE06-D3(BJ)": [-8.0, -6.6, -5.7, -5.0], "ωB97M-V": [-10.3, -8.4, -7.2, -6.3], "spread": [3.9, 3.1, 2.6, 2.3]}}]}, "run_times": ["r²SCAN+rVV10 relaxation in our DFT code, with the learned potential PET-MAD choosing the steps, 5 runs (133 to 166 atoms): 40 to 297 s each on 16 vCPUs (AMD EPYC, Intel Xeon).", "r²SCAN+rVV10 single point in our DFT code, with a search for lower electronic states, 6 runs (133 to 166 atoms): 69 to 195 s each on 16 vCPUs (Intel Xeon).", "r²SCAN+rVV10 relaxation of a molecule in our DFT code, with the learned potential PET-MAD choosing the steps (3 atoms): 14 s on 8 vCPUs (AMD EPYC).", "r²SCAN+rVV10 single point of a molecule in our DFT code, with a search for lower electronic states (3 atoms): 15 s on 8 vCPUs (AMD EPYC).", "search for the step's paths with the learned potential PET-MAD and D3(BJ) (166 atoms): 9,345 s on 32 vCPUs (AMD EPYC).", "r²SCAN+rVV10 search for saddles and their ends in our DFT code, with the learned potential PET-MAD choosing the steps (166 atoms): 458 s on 16 vCPUs (AMD EPYC).", "search for the lowest product with the learned potential PET-MAD and D3(BJ) (166 atoms): 620 s on 32 vCPUs (AMD EPYC).", "r²SCAN+rVV10 relaxation of a molecule in our DFT code, with the learned potential PET-MAD choosing the steps (33 atoms): 61 s on 16 vCPUs (Intel Xeon).", "r²SCAN+rVV10 single point of a molecule in our DFT code, with a search for lower electronic states (33 atoms): 49 s on 16 vCPUs (Intel Xeon).", "r²SCAN+rVV10 search near a path's top in our DFT code, with the learned potential PET-MAD choosing the steps (166 atoms): 850 s on 16 vCPUs (AMD EPYC).", "rev-vdW-DF2 single point in our DFT code, with a search for lower electronic states, 4 runs (133 to 166 atoms): 74 to 175 s each on 16 vCPUs (Intel Xeon).", "optB88-vdW single point in our DFT code, with a search for lower electronic states, 4 runs (133 to 166 atoms): 48 to 110 s each on 16 vCPUs (AMD EPYC, Intel Xeon).", "HSE06-D3(BJ) single point in our DFT code, with a search for lower electronic states, 4 runs (133 to 166 atoms): 305 to 572 s each on 16 vCPUs (Intel Xeon).", "ωB97M-V single point in our DFT code, with a search for lower electronic states, 4 runs (133 to 166 atoms): 1,273 to 2,076 s each on 16 vCPUs (Intel Xeon).", "anneals by molecular dynamics, and relaxations with a learned potential, and not DFT (133 atoms): 62 s on one shared H100.", "rev-vdW-DF2 single point of a molecule in our DFT code, with a search for lower electronic states (3 atoms): 9 s on 8 vCPUs (AMD EPYC).", "optB88-vdW single point of a molecule in our DFT code, with a search for lower electronic states (3 atoms): 16 s on 8 vCPUs (AMD EPYC).", "HSE06-D3(BJ) single point of a molecule in our DFT code, with a search for lower electronic states (3 atoms): 10 s on 8 vCPUs (AMD EPYC).", "ωB97M-V single point of a molecule in our DFT code, with a search for lower electronic states (3 atoms): 44 s on 8 vCPUs (AMD EPYC).", "rev-vdW-DF2 single point of a molecule in our DFT code, with a search for lower electronic states (33 atoms): 77 s on 16 vCPUs (Intel Xeon).", "optB88-vdW single point of a molecule in our DFT code, with a search for lower electronic states (33 atoms): 42 s on 16 vCPUs (Intel Xeon).", "HSE06-D3(BJ) single point of a molecule in our DFT code, with a search for lower electronic states (33 atoms): 113 s on 16 vCPUs (Intel Xeon).", "ωB97M-V single point of a molecule in our DFT code, with a search for lower electronic states (33 atoms): 225 s on 16 vCPUs (Intel Xeon).", "r²SCAN+rVV10 force constants by finite differences in our DFT code, 13 runs (33 to 166 atoms): 273 to 2,367 s each on 16 vCPUs (AMD EPYC, Intel Xeon).", "r²SCAN+rVV10 force constants by finite differences in our DFT code (3 atoms): 57 s on 8 vCPUs (AMD EPYC)."]}